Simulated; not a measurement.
{"formula": "Nb2TeS3", "space_group": "Pm", "property": "phonon spectrum", "method": {"name": "harmonic phonons by finite displacements in r²SCAN+rVV10", "program": "The DFT code for the forces and phonopy 4.13 for the dynamical matrices, with our own scripts for the force constants, their interpolation and the sums", "known_error": "In our tests of r²SCAN on magnetic insulators, mostly with a U, the highest optical frequency at Γ, without any longitudinal shift, was typically 1% from the measured one and at worst 35% (17 crystals), and the entropy, which lacks the spins' part, up to 22% too low (4). Those tests had phonopy's usual interpolation, and not this one, which hasn't been tested against measurement. It's least sure for the softest sound waves, which it can make too stiff or too soft, and so for the displacements, above all in layers, chains or molecules."}, "notes": ["The force constants are from frozen waves at 8 distinct wavevectors, on a superlattice that is at least 13 Å across. The softest waves were calculated again with more k-points.", "In its magnetic state the force constants repeat in a cell 2 times the primitive one, in which modes are counted.", "The band gap in r²SCAN+rVV10 is too small for Born charges, so the LO–TO splitting is left out near Γ, and the top of each band of modes may be too low. So may the highest frequency, and any gap between the bands may be too wide or not be real.", "The modes are counted in a larger cell than the crystal's primitive one, and each wave holds several of the crystal's own. So Γ, the zone's boundary and a wave that doubles the cell are here the larger cell's, and no frequency counts as the crystal's value at one of those.", "The sums over the modes are given whether or not the crystal survives to each temperature, and leave out anharmonicity, thermal expansion and the spins' part.", "An instability between the calculated wavevectors could be missed, as could a weak one to a uniform strain.", "The Debye temperature is that of a Debye spectrum with the same mean frequency, and can lie far from the usual one, which rests on the sound waves.", "Wavevectors q are in the reciprocal axes of the conventional cell.", "The values leave out spin–orbit coupling.", "The remaining notes are on the crystal's structure and ground state.", "r²SCAN+rVV10 can choose the wrong magnetic order, or give one to a crystal that really has none."], "caution": "Some of these results are doubtful; see the notes after them.", "structure": {"cell": {"a": 5.907, "b": 3.423, "c": 7.627, "beta": 121.75}, "sites": [["Nb", "1a", 0, 0, 0], ["Nb", "1b", 0.4835, 0.5, 0.9963], ["Te", "1a", 0.8639, 0, 0.3011], ["S", "1a", 0.5072, 0, 0.7743], ["S", "1b", -0.0066, 0.5, 0.7609], ["S", "1b", 0.3212, 0.5, 0.2385]], "relaxed_in": "r²SCAN+rVV10", "starting_structure": "a calculated one from the Open Quantum Materials Database"}, "values": {"has_imaginary_modes": false, "highest_frequency_cm-1": 373, "dispersion_in_the_larger_cell_cm-1": {"(ζ, 0, 0)": {"ζ = 0": [0, 0, 0, 94, 107, 109, 111, 111, 127, 136, 143, 153, 164, 171, 173, 181, 200, 206, 238, 258, 262, 275, 281, 286, 296, 297, 304, 307, 312, 318, 322, 322, 328, 366, 371, 373], "ζ = 1/4*": [32, 45, 70, 95, 99, 106, 107, 114, 132, 137, 142, 148, 168, 171, 177, 187, 203, 208, 239, 261, 264, 279, 282, 287, 294, 298, 301, 303, 308, 309, 318, 324, 330, 360, 370, 372], "ζ = 1/2": [59, 66, 72, 94, 94, 105, 114, 120, 126, 139, 141, 144, 170, 177, 184, 193, 204, 205, 241, 264, 268, 283, 284, 288, 292, 294, 297, 299, 300, 303, 315, 330, 342, 345, 368, 371]}, "(0, ζ, 0)": {"ζ = 0": [0, 0, 0, 94, 107, 109, 111, 111, 127, 136, 143, 153, 164, 171, 173, 181, 200, 206, 238, 258, 262, 275, 281, 286, 296, 297, 304, 307, 312, 318, 322, 322, 328, 366, 371, 373], "ζ = 1/4*": [51, 70, 76, 85, 96, 100, 113, 117, 131, 139, 145, 156, 158, 170, 176, 180, 203, 208, 259, 263, 264, 269, 285, 292, 295, 296, 299, 301, 306, 306, 314, 322, 333, 348, 370, 372], "ζ = 1/2": [57, 72, 74, 95, 99, 106, 114, 118, 125, 139, 142, 144, 171, 176, 184, 192, 199, 205, 240, 265, 269, 283, 284, 287, 291, 293, 297, 298, 299, 302, 314, 329, 338, 343, 370, 372]}, "(0, 0, ζ)": {"ζ = 0": [0, 0, 0, 94, 107, 109, 111, 111, 127, 136, 143, 153, 164, 171, 173, 181, 200, 206, 238, 258, 262, 275, 281, 286, 296, 297, 304, 307, 312, 318, 322, 322, 328, 366, 371, 373], "ζ = 1/4*": [17, 18, 33, 96, 107, 109, 109, 111, 127, 136, 142, 152, 163, 170, 173, 182, 201, 204, 237, 258, 262, 276, 281, 286, 296, 298, 305, 307, 311, 317, 322, 322, 328, 368, 371, 372], "ζ = 1/2": [24, 25, 48, 97, 107, 107, 109, 112, 128, 135, 140, 152, 162, 169, 173, 184, 201, 203, 237, 257, 262, 276, 281, 287, 296, 298, 305, 307, 311, 316, 321, 322, 329, 369, 371, 372]}}, "density_of_states": {"bin_width_cm-1": 20, "percent_of_modes": [0, 1, 3, 4, 6, 8, 6, 6, 8, 3, 6, 0, 3, 7, 14, 12, 5, 2, 6]}, "mean_frequency_cm-1": 218, "mean_frequency_by_element_cm-1": {"Nb": 184, "Te": 124, "S": 273}, "debye_temperature_of_the_mean_frequency_K": 419, "widest_gap_cm-1": 28, "branch_groups": [{"branches": 16, "range_cm-1": [0, 193], "kinetic_energy_percent": {"Nb": 48, "Te": 33, "S": 19}}, {"branches": 2, "range_cm-1": [199, 209], "kinetic_energy_percent": {"Nb": 48, "Te": 32, "S": 20}}, {"branches": 18, "range_cm-1": [237, 373], "kinetic_energy_percent": {"S": 81, "Nb": 18}}], "zero_point_energy_meV_per_atom": 40.6, "vibrational_free_energy_meV_per_atom": {"50 K": 40, "100 K": 37, "200 K": 23, "298 K": -2, "600 K": -119, "1000 K": -332}, "vibrational_entropy_J_per_K_mol_atoms": {"50 K": 2.5, "100 K": 8.3, "200 K": 19.7, "298 K": 28.2, "600 K": 44.7, "1000 K": 57.2}, "isochoric_heat_capacity_J_per_K_mol_atoms": {"50 K": 5.0, "100 K": 12.4, "200 K": 20.0, "298 K": 22.4, "600 K": 24.3, "1000 K": 24.7}, "isochoric_specific_heat_at_298_K_J_per_g_K": 0.329, "mean_on_site_force_constant_N_per_m": {"Nb": 227, "Te": 136, "S": 151}, "rms_displacement_along_one_axis_at_298_K_Å": {"Nb": 0.083, "Te": 0.088, "S": 0.09}, "rms_displacement_along_one_axis_at_0_K_Å": {"Nb": 0.037, "Te": 0.036, "S": 0.048}, "rms_displacement_by_axis_at_298_K_Å": {"Nb": {"a": 0.073, "b": 0.076, "c": 0.092}, "Te": {"a": 0.087, "b": 0.086, "c": 0.091}, "S": {"a": 0.085, "b": 0.087, "c": 0.094}}}, "ground_state": {"method": "r²SCAN+rVV10", "program": "dft", "energy_above_hull_meV_per_atom": 90, "magnetic_order": "antiferromagnetic"}, "notes_on_the_results": {"notes": ["For the interpolation, each force constant is shared among its pair's periodic images, with weights that fall as the seventh power of their distance, and the shares are then adjusted to meet Born and Huang's conditions of rotational invariance and zero stress. That leaves the modes at the superlattice's own wavevectors as they were calculated.", "With so small a gap the electrons are smeared by 0.15 eV, as a metal's are, which can put some of them across it.", "At Γ the optical modes are at 94, 107, 109, 111, 111, 127, 136, 143, 153, 164, 171, 173, 181, 200, 206, 238, 258, 262, 275, 281, 286, 296, 297, 304, 307, 312, 318, 322, 322, 328, 366, 371 and 373 cm⁻¹.", "On the zone's boundary, where a wave doubles the cell, the lowest mode at each point is 24 cm⁻¹ at q = (0, 0, 1/2), 57 cm⁻¹ at q = (1/2, 0, −1/2), 59 cm⁻¹ at q = (1/2, 0, 0), 60 cm⁻¹ at q = (1/4, 1/4, −1/4) and 63 cm⁻¹ at q = (1/4, 1/4, 1/4). The softest has 46% of its kinetic energy on Nb, 32% on Te and 23% on S, and moves the atoms mostly along b.", "The forces are those of its calculated antiferromagnetic order at 0 K.", "The dispersion's lines are in the reciprocal axes of the conventional cell, and run from Γ up to the wave that doubles the cell in which modes are counted, so each point also has the modes that are folded onto it. A point with * is interpolated, which is least sure for the lowest branches, and can make a real mode imaginary, or an imaginary one real. The moments make some equivalent directions unlike. Each line is only one of those, and its indices don't say which. Without the LO–TO splitting, its longitudinal modes may be too low at ζ = 0, and any interpolated point is less sure.", "The remaining notes are on the crystal's structure and ground state.", "The crystal's relaxation moved far from the starting structure.", "In its magnetic order, a distortion shifts atoms by up to 0.01 Å, which is averaged out in the structure that is given.", "Calculated moments can open a gap as narrow as this crystal's in one that is really a metal, as r²SCAN's do in TaSe₂, though a real gap may also be wider."]}, "run_times": {"this_property": ["r²SCAN+rVV10 single point, 362 runs (spin-polarised): from 38 s (24 atoms, 144 k-points) to 11 min (48 atoms, 160 k-points) on 16 vCPUs, summing to 19 h.", "phonopy, phonon spectrum and thermal properties from given force constants (12 atoms): 2 s on 4 vCPUs (AMD EPYC).", "phonopy, phonon spectrum and thermal properties from given force constants (12 atoms): 2 s on 1 vCPU (Intel Xeon).", "phonopy, phonon density of states from given force constants (12 atoms): 1 s on 1 vCPU (Intel Xeon).", "phonopy, phonon dispersion from given force constants (12 atoms): 1 s on 1 vCPU (Intel Xeon).", "Together these used 303 vCPU-hours."]}}